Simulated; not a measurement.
{"series": "A free film of tetragonal (P4₂/nmc) Hf0.5Zr0.5O2 with (101) faces, at its crystal's own lattice, with 2 × (H2O taken up) on each face of the cell", "what_changes": "the thickness", "about": "These values are gathered from the members' own records, and the series may have further members that aren't given here. A pair of members is compared in the methods that have both. The methods disagree on it if two put it in opposite orders, each by more than any stated margin, and it's otherwise too close to tell if one is within that margin. Signs are counted likewise. A percentage is null where the mean size is within the margin. Agreement between methods doesn't show that they're right.", "quantities": [{"quantity": "the mean surface energy of its two faces, against free H2O at 0 K, in J/m²", "methods_and_checks": ["Single points, in VASP unless another code is named, on r²SCAN+rVV10 structures that the learned potential PET-MAD searched, at 0 K with static nuclei. One-shot HSE06 is HSE06's energy and levels on r²SCAN+rVV10's orbitals, without self-consistency. r²SCAN+rVV10's adsorption energies of water, with no vibrations, against 10 heats measured on oxides' powders: 39% off on average (our mark is 25%), and 10 are too large in size; the changes between them are 59% off (mark 50%), and 26 of 33 go the right way. This missed our marks. r²SCAN+rVV10's adsorption energies of water and ammonia, with no vibrations, against 6 from thermal desorption off single faces of TiO2 and MgO: 24% off on average (our mark is 25%), and 5 are too large in size; the changes between them are 40% off (mark 50%), and 6 of 6 go the right way. This met our marks. r²SCAN+rVV10's surface energies with water, against 7 measured on powders: 62% off on average (our mark is 25%), and 0 are too large in size; the changes between them are 92% off (mark 50%), and 13 of 17 go the right way. This missed our marks. A search with twice the effort, from another seed, found a lower form, by over 0.02 J/m², in 3 of 34 films with an ending or moved ions that keep their phase. The largest gain was 0.09 J/m², or 8% of their mean surface energy. The records give the forms so found, but a film with no such start may have missed as much."], "members": [{"member": "5 layers", "note": "A film that we count as having left this phase is 0.03 J/m² lower in r²SCAN+rVV10. The bare film that its change counts from is only metastable, 0.03 J/m² over one that has left the phase, in r²SCAN+rVV10.", "r²SCAN+rVV10": 0.429, "r²SCAN": 0.264, "PBEsol": 0.277, "LDA": 0.301, "one-shot HSE06": 0.272}, {"member": "6 layers", "r²SCAN+rVV10": 0.425, "r²SCAN": 0.269, "PBEsol": 0.248, "LDA": 0.235, "one-shot HSE06": 0.264}], "agreement": {"margin": 0.02, "all methods": {"on_each_member's_sign": {"agree": 2, "disagree": 0}, "on_each_pair's_order": {"agree": 0, "disagree": 0, "too_close_to_tell": 1}}, "r²SCAN against r²SCAN+rVV10": {"on_each_member's_sign": {"agree": 2, "disagree": 0}, "on_each_pair's_order": {"agree": 0, "disagree": 0, "too_close_to_tell": 1}, "mean_difference": -0.16, "mean_absolute_difference_as_percent_of_the_mean_size": 37.6, "mean_absolute_difference_in_changes_between_members_as_percent_of_their_mean_size": null}, "PBEsol against r²SCAN+rVV10": {"on_each_member's_sign": {"agree": 2, "disagree": 0}, "on_each_pair's_order": {"agree": 0, "disagree": 0, "too_close_to_tell": 1}, "mean_difference": -0.164, "mean_absolute_difference_as_percent_of_the_mean_size": 38.5, "mean_absolute_difference_in_changes_between_members_as_percent_of_their_mean_size": null}, "LDA against r²SCAN+rVV10": {"on_each_member's_sign": {"agree": 2, "disagree": 0}, "on_each_pair's_order": {"agree": 0, "disagree": 0, "too_close_to_tell": 1}, "mean_difference": -0.159, "mean_absolute_difference_as_percent_of_the_mean_size": 37.2, "mean_absolute_difference_in_changes_between_members_as_percent_of_their_mean_size": null}, "one-shot HSE06 against r²SCAN+rVV10": {"on_each_member's_sign": {"agree": 2, "disagree": 0}, "on_each_pair's_order": {"agree": 0, "disagree": 0, "too_close_to_tell": 1}, "mean_difference": -0.159, "mean_absolute_difference_as_percent_of_the_mean_size": 37.2, "mean_absolute_difference_in_changes_between_members_as_percent_of_their_mean_size": null}}}, {"quantity": "the film's energy over the compound's usual crystal, against free H2O at 0 K, in meV per cation", "methods_and_checks": ["Single points, in VASP unless another code is named, on r²SCAN+rVV10 structures that the learned potential PET-MAD searched, at 0 K with static nuclei. One-shot HSE06 is HSE06's energy and levels on r²SCAN+rVV10's orbitals, without self-consistency. r²SCAN+rVV10's adsorption energies of water, with no vibrations, against 10 heats measured on oxides' powders: 39% off on average (our mark is 25%), and 10 are too large in size; the changes between them are 59% off (mark 50%), and 26 of 33 go the right way. This missed our marks. r²SCAN+rVV10's adsorption energies of water and ammonia, with no vibrations, against 6 from thermal desorption off single faces of TiO2 and MgO: 24% off on average (our mark is 25%), and 5 are too large in size; the changes between them are 40% off (mark 50%), and 6 of 6 go the right way. This met our marks. r²SCAN+rVV10's surface energies with water, against 7 measured on powders: 62% off on average (our mark is 25%), and 0 are too large in size; the changes between them are 92% off (mark 50%), and 13 of 17 go the right way. This missed our marks. A search with twice the effort, from another seed, found a lower form, by over 0.02 J/m², in 3 of 34 films with an ending or moved ions that keep their phase. The largest gain was 0.09 J/m², or 8% of their mean surface energy. The records give the forms so found, but a film with no such start may have missed as much."], "members": [{"member": "5 layers", "note": "A film that we count as having left this phase is 0.03 J/m² lower in r²SCAN+rVV10. The bare film that its change counts from is only metastable, 0.03 J/m² over one that has left the phase, in r²SCAN+rVV10.", "r²SCAN+rVV10": 215.5, "r²SCAN": 188.5, "PBEsol": 184.7, "LDA": 169.4, "one-shot HSE06": 202.5}, {"member": "6 layers", "r²SCAN+rVV10": 194.6, "r²SCAN": 177.1, "PBEsol": 164.8, "LDA": 139.7, "one-shot HSE06": 187.8}], "agreement": {"margin": 3.0, "all methods": {"on_each_member's_sign": {"agree": 2, "disagree": 0}, "on_each_pair's_order": {"agree": 1, "disagree": 0}}, "r²SCAN against r²SCAN+rVV10": {"on_each_member's_sign": {"agree": 2, "disagree": 0}, "on_each_pair's_order": {"agree": 1, "disagree": 0}, "mean_difference": -22.2, "mean_absolute_difference_as_percent_of_the_mean_size": 10.9, "mean_absolute_difference_in_changes_between_members_as_percent_of_their_mean_size": 45.5}, "PBEsol against r²SCAN+rVV10": {"on_each_member's_sign": {"agree": 2, "disagree": 0}, "on_each_pair's_order": {"agree": 1, "disagree": 0}, "mean_difference": -30.3, "mean_absolute_difference_as_percent_of_the_mean_size": 14.8, "mean_absolute_difference_in_changes_between_members_as_percent_of_their_mean_size": 4.8}, "LDA against r²SCAN+rVV10": {"on_each_member's_sign": {"agree": 2, "disagree": 0}, "on_each_pair's_order": {"agree": 1, "disagree": 0}, "mean_difference": -50.5, "mean_absolute_difference_as_percent_of_the_mean_size": 24.6, "mean_absolute_difference_in_changes_between_members_as_percent_of_their_mean_size": 42.1}, "one-shot HSE06 against r²SCAN+rVV10": {"on_each_member's_sign": {"agree": 2, "disagree": 0}, "on_each_pair's_order": {"agree": 1, "disagree": 0}, "mean_difference": -9.9, "mean_absolute_difference_as_percent_of_the_mean_size": 4.8, "mean_absolute_difference_in_changes_between_members_as_percent_of_their_mean_size": 29.7}}}, {"quantity": "the film's gap, in eV", "methods_and_checks": ["Single points, in VASP unless another code is named, on r²SCAN+rVV10 structures that the learned potential PET-MAD searched, at 0 K with static nuclei. One-shot HSE06 is HSE06's energy and levels on r²SCAN+rVV10's orbitals, without self-consistency. The crystals' ionisation energies in HSE06, one-shot or self-consistent, against 9 from photoemission on oxides and GaN: 7% off on average (our mark is 10%), and 3 are too large in size; the changes between them are 71% off (mark 50%), and 24 of 27 go the right way. This missed our marks. A search with twice the effort, from another seed, found a lower form, by over 0.02 J/m², in 3 of 34 films with an ending or moved ions that keep their phase. The largest gain was 0.09 J/m², or 8% of their mean surface energy. The records give the forms so found, but a film with no such start may have missed as much. With hydrogen on the faces, the levels depend on which of several nearly tied arrangements is lowest. In 33 of our first 94 watered films with several forms, those within 0.1 eV of each other differed by over 0.5 eV in the vacuum's step, and by up to 1.9 eV, or 30% of an ionisation energy. One-shot gaps are wider than self-consistent ones by 10% in TiO2, 32% in CeO2, and within 5% of them in our other compounds that had both."], "members": [{"member": "5 layers", "note": "A film that we count as having left this phase is 0.03 J/m² lower in r²SCAN+rVV10. The bare film that its change counts from is only metastable, 0.03 J/m² over one that has left the phase, in r²SCAN+rVV10.", "r²SCAN+rVV10": 4.86, "one-shot HSE06": 6.19}, {"member": "6 layers", "r²SCAN+rVV10": 4.56, "one-shot HSE06": 5.84}], "agreement": {"margin": 0.05, "one-shot HSE06 against r²SCAN+rVV10": {"on_each_member's_sign": {"agree": 2, "disagree": 0}, "on_each_pair's_order": {"agree": 1, "disagree": 0}, "mean_difference": 1.31, "mean_absolute_difference_as_percent_of_the_mean_size": 27.7, "mean_absolute_difference_in_changes_between_members_as_percent_of_their_mean_size": 16.7}}}, {"quantity": "the crystal's ionisation energy through the film's faces, as their mean, in eV", "methods_and_checks": ["Single points, in VASP unless another code is named, on r²SCAN+rVV10 structures that the learned potential PET-MAD searched, at 0 K with static nuclei. One-shot HSE06 is HSE06's energy and levels on r²SCAN+rVV10's orbitals, without self-consistency. The crystals' ionisation energies in HSE06, one-shot or self-consistent, against 9 from photoemission on oxides and GaN: 7% off on average (our mark is 10%), and 3 are too large in size; the changes between them are 71% off (mark 50%), and 24 of 27 go the right way. This missed our marks. A search with twice the effort, from another seed, found a lower form, by over 0.02 J/m², in 3 of 34 films with an ending or moved ions that keep their phase. The largest gain was 0.09 J/m², or 8% of their mean surface energy. The records give the forms so found, but a film with no such start may have missed as much. With hydrogen on the faces, the levels depend on which of several nearly tied arrangements is lowest. In 33 of our first 94 watered films with several forms, those within 0.1 eV of each other differed by over 0.5 eV in the vacuum's step, and by up to 1.9 eV, or 30% of an ionisation energy. One-shot gaps are wider than self-consistent ones by 10% in TiO2, 32% in CeO2, and within 5% of them in our other compounds that had both."], "members": [{"member": "5 layers", "note": "A film that we count as having left this phase is 0.03 J/m² lower in r²SCAN+rVV10. The bare film that its change counts from is only metastable, 0.03 J/m² over one that has left the phase, in r²SCAN+rVV10.", "r²SCAN+rVV10": 7.08, "one-shot HSE06": 7.78}, {"member": "6 layers", "r²SCAN+rVV10": 7.16, "one-shot HSE06": 7.86}], "agreement": {"margin": 0.05, "one-shot HSE06 against r²SCAN+rVV10": {"on_each_member's_sign": {"agree": 2, "disagree": 0}, "on_each_pair's_order": {"agree": 1, "disagree": 0}, "mean_difference": 0.7, "mean_absolute_difference_as_percent_of_the_mean_size": 9.8, "mean_absolute_difference_in_changes_between_members_as_percent_of_their_mean_size": 0.0}}}, {"quantity": "the energy of the change from the bare film, against free H2O at 0 K, in eV for each (H2O taken up)", "methods_and_checks": ["Single points, in VASP unless another code is named, on r²SCAN+rVV10 structures that the learned potential PET-MAD searched, at 0 K with static nuclei. One-shot HSE06 is HSE06's energy and levels on r²SCAN+rVV10's orbitals, without self-consistency. r²SCAN+rVV10's adsorption energies of water, with no vibrations, against 10 heats measured on oxides' powders: 39% off on average (our mark is 25%), and 10 are too large in size; the changes between them are 59% off (mark 50%), and 26 of 33 go the right way. This missed our marks. r²SCAN+rVV10's adsorption energies of water and ammonia, with no vibrations, against 6 from thermal desorption off single faces of TiO2 and MgO: 24% off on average (our mark is 25%), and 5 are too large in size; the changes between them are 40% off (mark 50%), and 6 of 6 go the right way. This met our marks. r²SCAN+rVV10's surface energies with water, against 7 measured on powders: 62% off on average (our mark is 25%), and 0 are too large in size; the changes between them are 92% off (mark 50%), and 13 of 17 go the right way. This missed our marks. A search with twice the effort, from another seed, found a lower form, by over 0.02 J/m², in 3 of 34 films with an ending or moved ions that keep their phase. The largest gain was 0.09 J/m², or 8% of their mean surface energy. The records give the forms so found, but a film with no such start may have missed as much."], "members": [{"member": "5 layers", "note": "A film that we count as having left this phase is 0.03 J/m² lower in r²SCAN+rVV10. The bare film that its change counts from is only metastable, 0.03 J/m² over one that has left the phase, in r²SCAN+rVV10.", "r²SCAN+rVV10": -1.518, "r²SCAN": -1.423, "PBEsol": -1.322, "LDA": -1.608, "one-shot HSE06": -1.277}, {"member": "6 layers", "r²SCAN+rVV10": -1.524, "r²SCAN": -1.419, "PBEsol": -1.363, "LDA": -1.7, "one-shot HSE06": -1.284}], "agreement": {"margin": 0.03, "all methods": {"on_each_member's_sign": {"agree": 2, "disagree": 0}, "on_each_pair's_order": {"agree": 0, "disagree": 0, "too_close_to_tell": 1}}, "r²SCAN against r²SCAN+rVV10": {"on_each_member's_sign": {"agree": 2, "disagree": 0}, "on_each_pair's_order": {"agree": 0, "disagree": 0, "too_close_to_tell": 1}, "mean_difference": 0.1, "mean_absolute_difference_as_percent_of_the_mean_size": 6.6, "mean_absolute_difference_in_changes_between_members_as_percent_of_their_mean_size": null}, "PBEsol against r²SCAN+rVV10": {"on_each_member's_sign": {"agree": 2, "disagree": 0}, "on_each_pair's_order": {"agree": 0, "disagree": 0, "too_close_to_tell": 1}, "mean_difference": 0.178, "mean_absolute_difference_as_percent_of_the_mean_size": 11.7, "mean_absolute_difference_in_changes_between_members_as_percent_of_their_mean_size": null}, "LDA against r²SCAN+rVV10": {"on_each_member's_sign": {"agree": 2, "disagree": 0}, "on_each_pair's_order": {"agree": 0, "disagree": 0, "too_close_to_tell": 1}, "mean_difference": -0.133, "mean_absolute_difference_as_percent_of_the_mean_size": 8.7, "mean_absolute_difference_in_changes_between_members_as_percent_of_their_mean_size": null}, "one-shot HSE06 against r²SCAN+rVV10": {"on_each_member's_sign": {"agree": 2, "disagree": 0}, "on_each_pair's_order": {"agree": 0, "disagree": 0, "too_close_to_tell": 1}, "mean_difference": 0.241, "mean_absolute_difference_as_percent_of_the_mean_size": 15.8, "mean_absolute_difference_in_changes_between_members_as_percent_of_their_mean_size": null}}}, {"quantity": "the mean surface stress, in N/m", "methods_and_checks": ["Single points, in VASP unless another code is named, on r²SCAN+rVV10 structures that the learned potential PET-MAD searched, at 0 K with static nuclei. One-shot HSE06 is HSE06's energy and levels on r²SCAN+rVV10's orbitals, without self-consistency. It hasn't been checked against measurements. A search with twice the effort, from another seed, found a lower form, by over 0.02 J/m², in 3 of 34 films with an ending or moved ions that keep their phase. The largest gain was 0.09 J/m², or 8% of their mean surface energy. The records give the forms so found, but a film with no such start may have missed as much."], "members": [{"member": "5 layers", "note": "A film that we count as having left this phase is 0.03 J/m² lower in r²SCAN+rVV10. The bare film that its change counts from is only metastable, 0.03 J/m² over one that has left the phase, in r²SCAN+rVV10.", "r²SCAN+rVV10": 3.19}, {"member": "6 layers", "r²SCAN+rVV10": 1.61}]}]}